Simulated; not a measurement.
{"material": "amorphous SrTiO₃", "defect": "interstitial Na", "method": "These results are calculated by density functional theory, in the hybrid HSE06 unless a key names another functional. The film is modelled by 6 periodic cells, with no surface, which were chosen from 8 for a low energy and a wide gap. First the learned potential PET-MAD-S 1.6 quenched them from the melt at about 60 K/ps, with springs to keep hot anions from pairing. r²SCAN then aged each by keeping whichever of over 100 local disturbances lowered it, and r²SCAN+rVV10 relaxed it to zero stress. Plain r²SCAN then relaxed its atoms once more. Each site is a random hollow of a cell. The film only relaxes about the defect, and isn't melted or annealed with it, so an impurity that was there during growth may be bonded otherwise. The search can move the defect by a bond or more, and to another place at each charge. Our plane-wave PAW DFT code relaxed each charge at fixed volume and spin, first in r²SCAN (500 eV) from distorted starts and from the neighbouring charges' structures, and then in HSE06 (450 eV) from the best of those, at Γ. Spin–orbit coupling and zero-point motion are left out. Charged cells have Kumagai and Oba's correction, and vertical levels that of Gake et al., both in our own code, with the film's dielectric constants from perturbation theory in r²SCAN, at Γ in one to three of its cells.", "known_error": "In our tests, mostly on vacancies, H and main-group guests in oxides and nitrides, a site's thermodynamic level in HSE06 moved by 0.05 eV in VASP at the same structures (root mean square), by 0.2 in a cell four times as large, and by 0.2 with 60% more starts, which moved a mean of six sites by 0.1. Most hardly moved, and a few by 1 eV or more. Those starts moved HSE06's vertical levels by 0.4 eV, and formation energies in both HSE06 and r²SCAN by 0.2, apart from two sites in Si₃N₄. Where we compared them, HSE06's gaps of such cells lay from about 1.5 eV under measured ones (SiO₂ and AlN) to about 1 over (Nb₂O₅), so whether a level near an edge is in a real film's gap isn't settled.", "check_against_measurements": "In HSE06, eleven vertical levels in amorphous oxides were 0.9 eV from measured absorption, photoemission and detrapping energies (root mean square), which misses our bar of 0.6, though an absorption also has the attraction that these leave out. The error in a change was 1.2 eV, against 2.1 for predicting none. HSE06's thermodynamic levels in two silicate glasses failed against redox potentials in melts: under 80% of pairs were in order, and changes were worse than predicting none. A melt compensates each charge and these cells don't, and the errors follow the defect's charge, by about 1 eV for each unit.", "definitions": "A level is the Fermi level at which two relaxed charges are equal in energy, whatever barrier lies between them. A vertical level keeps the atoms of its first charge, and has no attraction between electron and hole. Each method's edges are its own highest filled and lowest empty levels of the same cell with nothing added. They can be tail states, and they and the film's own traps can lie on the miscoordinated atoms that a fast quench leaves. U is the level at which a charge gains an electron less that at which it loses one. It is given only at sites where every carrier is on or beside the defect, and the spin on the Na changes in both steps with no bond between anions made or broken, so its mean needn't be the difference of the mean levels. A carrier counts as spread if under about half of it lies in a sphere of 15 atoms' volume. So small a cell can't hold a shallow, hydrogen-like state. A state with no unpaired electron is spin-restricted. Each method has its own state of each charge, which is the lowest that it found, except that one with a spread carrier has to be 0.7 eV lower to count, and one with a carrier trapped elsewhere 0.5 eV. Charges that weren't tried can be lower, as the film itself can trap further carriers. A bond is any contact within 0.45 Å of the covalent radii's sum that no third atom bridges at over 80°. Formation energies have the Fermi level at the method's own valence edge, and exchange atoms with bcc Na. They leave out what the glass itself gained, where undoing the defect shows a gain. If the Na held all the change, its formal valence would be the charge. An atom's spin or share is that in its Voronoi cell.", "charges_tried": ["+1", "0"], "site": "4 of 6", "place_angstrom": [10.65, 3.83, 2.88], "the_host_cells_atoms_by_number_of_bonds_in_r2scan": {"O": {"2": 1, "3": 5, "4": 33, "5": 22, "6": 2}, "Sr": {"6": 5, "7": 6, "8": 7, "9": 2, "11": 1}, "Ti": {"5": 8, "6": 13}}, "structure_before_relaxing_made_from_the_r2scan_host": {"lattice_angstrom": [[11.623, 0.086, 0.203], [0.08, 11.155, -0.234], [0.199, -0.234, 11.164]], "positions_angstrom": {"O1": [11.11, 8.14, 3.81], "O2": [3.4, 0.65, 3.55], "O3": [3.21, 3.46, 8.65], "O4": [3.97, 2.57, 1.75], "O5": [3.68, 6.94, 3.27], "O6": [11.49, 10.85, 5.06], "O7": [1.55, 6.43, 5.13], "O8": [6.95, 2.61, 6.33], "O9": [7.47, 6.14, 0.04], "O10": [7.49, 2.05, 10.64], "O11": [10.13, 10.28, 2.56], "O12": [7.24, 10.14, 2.81], "O13": [3.81, 10.5, 0.5], "O14": [6.5, 9.75, 10.36], "O15": [1.1, 6.54, 2.18], "O16": [7.29, 4.49, 8.95], "O17": [10.37, 5.46, 4.07], "O18": [10.84, 2.61, 5.48], "O19": [9.62, 5.87, 9.47], "O20": [6.92, 5.01, 4.86], "O21": [10.44, 7.16, 7.26], "O22": [8.85, 0.82, 4.83], "O23": [1.67, 3.46, 6.58], "O24": [8.97, 4.5, 6.59], "O25": [1.11, 10.82, 2.01], "O26": [4.11, 9.79, 8.97], "O27": [4.5, 1.27, 10.24], "O28": [3.69, 7.41, 7.59], "O29": [6.47, 0.23, 7.85], "O30": [5.44, 8.29, 1.17], "O31": [1.37, 2.44, 2.83], "O32": [5.07, 9.1, 5.41], "O33": [5.28, 3.84, 10.75], "O34": [1.53, -1.08, 10.09], "O35": [9.07, 6.86, 1.97], "O36": [2.56, 4.17, 11.43], "O37": [2.23, 0.94, 8.79], "O38": [6.06, 7.23, 9.67], "O39": [6.73, 4.07, 1.74], "O40": [2.04, 1.56, 0.28], "O41": [11.88, 12.34, 7.32], "O42": [1.95, 9.81, 7.21], "O43": [1.0, 7.49, 8.68], "O44": [10.41, 7.88, -0.2], "O45": [7.34, 1.69, 2.69], "O46": [6.11, 0.27, 5.12], "O47": [1.86, 9.1, 3.93], "O48": [3.98, 2.0, 6.27], "O49": [5.12, 4.59, 7.12], "O50": [0.36, 3.55, 9.21], "O51": [10.92, 9.75, 8.68], "O52": [8.57, 8.22, 9.12], "O53": [8.54, 11.24, 0.61], "O54": [9.89, 2.08, 2.1], "O55": [6.88, 7.75, 4.09], "O56": [3.34, 7.62, 10.31], "O57": [10.95, 5.43, 1.13], "O58": [10.36, 1.29, 10.52], "O59": [9.04, 1.12, 7.44], "O60": [7.16, 6.52, 7.28], "O61": [9.22, 3.81, 11.27], "O62": [7.91, 9.56, 5.97], "O63": [3.8, 4.24, 4.76], "Sr64": [2.61, 4.55, 2.73], "Sr65": [7.93, 8.8, 0.78], "Sr66": [4.36, 5.59, 9.25], "Sr67": [5.87, 0.79, 0.88], "Sr68": [6.24, 6.29, 2.4], "Sr69": [6.28, 8.84, 7.84], "Sr70": [0.44, 8.44, 6.09], "Sr71": [8.75, 7.08, 5.44], "Sr72": [4.78, 6.62, 5.5], "Sr73": [5.73, 2.47, 8.61], "Sr74": [0.3, 2.85, 11.68], "Sr75": [4.07, -0.26, 6.91], "Sr76": [9.58, 3.28, 8.81], "Sr77": [4.07, 9.48, 2.87], "Sr78": [11.09, 10.5, 0.31], "Sr79": [11.42, 5.0, 6.3], "Sr80": [5.34, 2.36, 4.06], "Sr81": [8.9, 3.42, 4.0], "Sr82": [13.21, 1.59, 5.3], "Sr83": [8.6, 10.82, 9.1], "Sr84": [1.09, 6.52, -0.32], "Ti85": [5.09, 8.64, 10.75], "Ti86": [7.66, 6.33, 9.13], "Ti87": [6.98, 4.16, 0.04], "Ti88": [10.41, 7.78, 8.99], "Ti89": [8.44, 0.3, 2.99], "Ti90": [7.17, 4.59, 6.58], "Ti91": [0.86, 10.81, 8.22], "Ti92": [10.32, 1.08, 6.12], "Ti93": [1.6, 2.68, 8.3], "Ti94": [11.67, 9.97, 3.46], "Ti95": [2.65, 8.35, 8.69], "Ti96": [6.72, 9.48, 4.64], "Ti97": [7.35, 0.8, 6.34], "Ti98": [3.55, 3.05, 0.04], "Ti99": [3.61, 3.7, 6.47], "Ti100": [8.92, 1.93, 0.59], "Ti101": [10.75, 6.55, 2.76], "Ti102": [1.93, 7.31, 3.64], "Ti103": [9.43, 5.97, 0.23], "Ti104": [2.33, 1.12, 2.14], "Ti105": [3.28, 11.07, 10.12], "Na106": [10.65, 3.83, 2.88]}}, "gap_in_hse06_ev": 4.8, "gap_in_r2scan_ev": 3.43, "levels": [{"charges": "+1/0", "above_valence_edge_in_hse06_ev": 3.78, "below_conduction_edge_in_hse06_ev": 1.02, "above_valence_edge_in_r2scan_ev": 3.14, "notes_on_hse06": ["Here a carrier lies mainly on the film's atoms beyond the defect's first neighbours at charge 0, in a trap that the film has anyway or that the defect made."]}], "states_in_hse06": [{"charge": "+1", "unpaired_electrons": 0, "lowest_of_the_charges_tried_at_fermi_levels": "below 3.78 eV", "formation_energy_in_r2scan_ev": -3.27, "correction_included_in_hse06_ev": 0.22, "bonds_of_the_added_Na": "O at 2.30, O at 2.39, O at 2.42, O at 2.47, O at 2.60, O at 2.75 Å", "other_minima": [{"uncorrected_energy_over_this_in_hse06_ev": 0.37, "unpaired_electrons": 0}], "unpaired_electrons_tried_in_either_method": [0], "starts": {"HSE06": 2, "r²SCAN": 9}, "largest_force_ev_per_angstrom": 0.02, "relaxed_positions_of_atoms_that_moved_over_0.15_angstrom": {"O1": [11.01, 8.13, 3.67], "O2": [3.47, 0.72, 3.43], "O3": [3.11, 3.25, 8.82], "O4": [3.87, 2.48, 1.45], "O5": [3.64, 6.92, 3.44], "O7": [1.34, 6.44, 5.34], "O9": [7.26, 6.01, 0.09], "O10": [7.35, 2.13, 10.78], "O15": [1.1, 6.21, 2.43], "O17": [10.25, 5.42, 3.94], "O19": [9.53, 5.98, 9.66], "O21": [10.41, 7.34, 7.44], "O25": [1.14, 10.96, 2.1], "O28": [3.9, 7.44, 7.56], "O31": [1.53, 2.68, 2.81], "O32": [5.07, 9.16, 5.24], "O33": [5.11, 3.8, 10.63], "O36": [2.48, 4.21, 11.28], "O37": [2.25, 0.8, 8.7], "O39": [6.13, 4.19, 1.81], "O40": [1.89, 1.55, 0.16], "O41": [12.01, 12.27, 7.22], "O42": [1.96, 9.62, 7.15], "O43": [1.32, 7.14, 8.67], "O44": [10.57, 8.46, -0.28], "O45": [7.45, 1.78, 2.62], "O47": [1.74, 8.97, 3.83], "O50": [0.29, 3.43, 9.03], "O51": [10.89, 9.86, 8.55], "O52": [8.48, 8.39, 9.24], "O55": [7.07, 7.76, 4.33], "O57": [10.94, 5.65, 0.96], "O58": [10.17, 1.47, 10.57], "O61": [9.04, 3.8, 11.58], "O62": [7.89, 9.77, 6.05], "Sr64": [3.3, 4.69, 2.32], "Sr65": [8.04, 8.93, 0.76], "Sr68": [6.56, 6.43, 2.5], "Sr70": [0.21, 8.57, 5.97], "Sr71": [8.88, 6.89, 5.59], "Sr72": [4.97, 6.65, 5.52], "Sr74": [0.27, 3.04, 11.7], "Sr76": [9.45, 3.22, 8.86], "Sr77": [3.92, 9.48, 2.87], "Sr78": [11.19, 10.9, 0.34], "Sr79": [11.86, 5.49, 7.59], "Sr81": [8.95, 3.36, 4.16], "Sr83": [8.56, 10.98, 9.19], "Sr84": [1.07, 6.99, -0.12], "Ti87": [6.65, 4.15, 0.15], "Ti88": [10.24, 8.11, 9.12], "Ti91": [0.95, 10.68, 8.15], "Ti93": [1.53, 2.51, 8.19], "Ti95": [2.76, 8.28, 8.6], "Ti98": [3.29, 3.01, -0.31], "Ti99": [3.59, 3.69, 6.32], "Ti100": [8.82, 2.02, 0.76], "Ti102": [1.88, 7.14, 3.8], "Ti103": [9.22, 5.81, 0.32], "Ti104": [2.43, 1.36, 2.06], "Na106": [12.22, 4.38, 4.55]}}, {"charge": "0", "unpaired_electrons": 1, "carriers": "some trapped elsewhere in the film", "lowest_of_the_charges_tried_at_fermi_levels": "above 3.78 eV", "formation_energy_in_r2scan_ev": -0.13, "bonds_of_the_added_Na": "O at 2.32, O at 2.39, O at 2.41, O at 2.45, O at 2.54, O at 2.77 Å", "atoms_with_most_spin": [{"atom": "Ti98", "spin": 0.83, "from_the_added_atom_angstrom": 5.5, "bonds": "O at 1.85, O at 2.01, O at 2.05, O at 2.08, O at 2.21, O at 2.25 Å"}], "other_minima": [{"uncorrected_energy_over_this_in_hse06_ev": 0.09, "unpaired_electrons": 1}], "unpaired_electrons_tried_in_either_method": [1], "starts": {"HSE06": 2, "r²SCAN": 20}, "largest_force_ev_per_angstrom": 0.042, "relaxed_positions_of_atoms_that_moved_over_0.15_angstrom": {"O1": [10.95, 8.11, 3.72], "O4": [3.89, 2.41, 1.51], "O5": [3.68, 6.89, 3.44], "O7": [1.35, 6.39, 5.36], "O9": [7.27, 6.01, 0.09], "O10": [7.35, 2.14, 10.79], "O15": [1.1, 6.23, 2.45], "O17": [10.26, 5.4, 3.94], "O19": [9.55, 5.98, 9.68], "O21": [10.41, 7.33, 7.45], "O27": [4.42, 1.17, 10.16], "O28": [3.91, 7.47, 7.56], "O31": [1.53, 2.68, 2.82], "O32": [5.07, 9.16, 5.23], "O33": [5.16, 3.86, 10.6], "O34": [1.53, -1.23, 9.98], "O36": [2.45, 4.29, 11.27], "O39": [6.1, 4.21, 1.85], "O40": [1.82, 1.42, 0.22], "O41": [12.0, 12.27, 7.23], "O42": [1.98, 9.65, 7.14], "O43": [1.33, 7.15, 8.66], "O44": [10.59, 8.47, -0.28], "O47": [1.72, 8.9, 3.87], "O50": [0.29, 3.45, 9.03], "O51": [10.9, 9.86, 8.54], "O52": [8.5, 8.39, 9.25], "O55": [7.08, 7.77, 4.33], "O57": [10.94, 5.65, 0.98], "O58": [10.18, 1.46, 10.57], "O61": [9.07, 3.79, 11.59], "O62": [7.88, 9.78, 6.06], "Sr64": [3.36, 4.65, 2.29], "Sr65": [8.07, 8.94, 0.76], "Sr68": [6.56, 6.45, 2.5], "Sr70": [0.25, 8.53, 5.99], "Sr71": [8.9, 6.9, 5.58], "Sr72": [4.99, 6.63, 5.53], "Sr74": [0.29, 3.04, 11.73], "Sr77": [3.88, 9.47, 2.87], "Sr78": [11.25, 10.92, 0.37], "Sr79": [11.87, 5.48, 7.59], "Sr81": [8.94, 3.36, 4.17], "Sr83": [8.57, 10.97, 9.2], "Sr84": [1.11, 6.91, -0.12], "Ti87": [6.61, 4.16, 0.17], "Ti88": [10.27, 8.11, 9.13], "Ti91": [0.96, 10.69, 8.15], "Ti93": [1.54, 2.53, 8.19], "Ti95": [2.77, 8.3, 8.61], "Ti98": [3.23, 3.02, -0.36], "Ti100": [8.82, 2.02, 0.76], "Ti102": [1.93, 7.09, 3.83], "Ti103": [9.22, 5.8, 0.33], "Ti104": [2.46, 1.37, 2.07], "Na106": [12.24, 4.37, 4.56]}}]}